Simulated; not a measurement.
{"formula": "La4PdSn3", "space_group": "Pmm2", "property": "Bader charges", "method": {"name": "r²SCAN, with Bader's analysis of the density", "program": "our DFT code", "known_error": "In our tests on over 100 crystals, our DFT code's and VASP's mean charges of an element differed by 0.01 e in the median, and by about 0.3 e at most, in perchlorates, where our DFT code's match a calculation with all the electrons."}, "notes": ["Sites are numbered by element in the order of the structure's list, and are given only where an element's atoms differ by 0.05 e or more.", "A Bader charge is not an oxidation state: in a salt it's usually smaller, and in an alloy it also counts how the atoms share the space.", "Our own script averages the atoms' charges, and gives any maximum of the density on a bond between two like atoms of a non-metal or metalloid to those atoms.", "Electrons between the atoms, as in an electride, count as an atom's unless the density has a maximum there.", "The values leave out spin–orbit coupling."], "caution": "The crystal's structure or ground state is in some doubt; see the notes after the results.", "values": {"mean_charges_e": {"La": 1.35, "Pd": -1.45, "Sn": -1.31}, "charges_of_unlike_sites_e": {"Sn1": -1.27, "Sn2": -1.37, "Sn3": -1.31}, "mean_basin_volumes_Å3": {"La": 26.2, "Pd": 31.7, "Sn": 36.9}}, "structure": {"cell": {"a": 4.563, "b": 4.6, "c": 11.78}, "sites": [["La", "1a", 0, 0, 0], ["La", "1b", 0, 0.5, 0.4718], ["La", "1c", 0.5, 0, 0.7065], ["La", "1d", 0.5, 0.5, 0.2139], ["Pd", "1a", 0, 0, 0.2681], ["Sn", "1b", 0, 0.5, 0.7606], ["Sn", "1c", 0.5, 0, 0.4227], ["Sn", "1d", 0.5, 0.5, 0.9335]], "relaxed_in": "r²SCAN", "starting_structure": "a calculated one from the Alexandria database"}, "ground_state": {"method": "r²SCAN", "program": "our DFT code", "energy_above_hull_meV_per_atom": 91, "magnetic_order": "ferrimagnetic", "kind_of_order_is_decided_in_this_method": false}, "notes_on_the_results": {"notes": ["The remaining notes are on the crystal's structure and ground state.", "The magnetic order is undecided, since the lowest states are too close to rank with confidence. DFT often gives a metal weak moments that the real one lacks, so this one's may not be real."]}, "run_times": {"this_property": ["Our DFT code, r²SCAN single point with Bader charges (8 atoms, 384 k-points, spin-polarised): 73 s on 16 vCPUs (AMD EPYC)."]}}